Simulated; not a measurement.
{"formula": "TaNi3Pd2", "space_group": "Cmmm", "property": "optical response and colour of a metal", "method": {"name": "r²SCAN", "program": "dft", "known_error": "In our tests on 21 metals, its reflectance near 633 nm missed the measured one by 4 percentage points in the median, but by 19 to 28 in copper, TiN and AuAl₂, and in an earlier test by 38 in VN."}, "notes": ["The spectrum is that of independent particles, without local fields or spin–orbit coupling. The free electrons' damping isn't calculated, but taken as 0.1 eV. The transitions between bands are smeared by 0.1 eV, and their lifetimes, which would smooth peaks and dips, are left out.", "A reflectance is a flat surface's at normal incidence, and the colour is that of its mirror reflection in daylight. They and ε are means over polarisations. The film is free-standing and has that mean ε, and the sunlight is AM1.5G. The sphere is far smaller than the wavelength, and a value for a range is a mean over photon energy. The dip is the lowest clear local minimum from 390 to 750 nm, and its place is only rough.", "The lowest plasmon is taken as the first energy at which ε₁ rises through zero with an ε₂ under 2, or under 5 if that zero is sharp."], "values": {"unscreened_plasma_energy_of_free_electrons_eV": 3.75, "least_unscreened_plasma_energy_over_polarisations_eV": 3.19, "polarisation_of_plasmon_and_onset": "along c", "lowest_plasmon_eV": null, "interband_onset_eV": null, "reflectance_percent": {"450 nm": 62, "550 nm": 60, "633 nm": 62, "650 nm": 64}, "permittivity_at_633_nm": {"ε1": -4.2, "ε2": 30}, "dip_in_reflectance": {"wavelength_nm": 580, "reflectance_percent": 59}, "interband_ε2": {"0.5 eV": 68, "0.75 eV": 39, "1 eV": 35, "1.25 eV": 46, "1.5 eV": 54, "2 eV": 28, "3 eV": 21, "5 eV": 7.6}, "plasmonic_quality_−ε1/ε2_at_633_nm": 0.14, "colour_CIELAB": {"L*": 82, "a*": 1, "b*": -1, "C*": 1}, "sunlight_absorbed_by_an_opaque_piece_percent": 37, "daylight_through_a_10_nm_film_percent": 14, "width_of_hyperbolic_range_eV": 0.0, "absorption_of_a_small_sphere_in_water_um2_per_um3": {"400 to 700 nm": 10, "700 to 1350 nm": 2.8}, "mean_interband_ε2_from_800_to_2500_nm": 46}, "structure": {"cell": {"a": 3.798, "b": 11.266, "c": 3.652}, "sites": [["Ta", "2a", 0, 0, 0], ["Ni", "2c", 0.5, 0, 0.5], ["Ni", "4j", 0, 0.1631, 0.5], ["Pd", "4i", 0, 0.3369, 0]], "relaxed_in": "r²SCAN", "starting_structure": "a calculated one from the Alexandria database"}, "ground_state": {"method": "r²SCAN", "program": "dft", "energy_above_hull_meV_per_atom": 95, "magnetic_order": "none"}, "notes_on_the_results": {"notes": ["The free electrons' plasma energy is 3.75 eV (3.8 along a, 3.2 along b and 4.2 along c). The plasmon is given for light polarised along c, where the crystal conducts best. That polarisation's ε₁ first rises through zero at 0.87 eV, but with an ε₂ of 35 that is too damped to count as a plasmon. That polarisation has no plasmon up to 24 eV.", "Up to 8 eV, the mean ε₂ of the transitions between bands has a local peak of 55 at 1.4 eV. For light polarised along c, the ε₂ of the transitions between bands is already over 1 at 0.3 eV, the lowest energy that is looked at, so no onset is given.", "At 633 nm, depending on the polarisation, it reflects 61% along a, 64% along b and 61% along c, a contrast of 3 points.", "The absorption of a small sphere of it in water has no strong, clear peak between 0.5 and 5 eV, but rises to 69 μm² per μm³ by 5 eV. The sphere's plasmon needs ε₁ near −3.5 and a small ε₂.", "From 0.43 eV to 0.86 eV, ε₁ is negative for one polarisation and positive for another, and that is the widest of several such stretches. But to count as hyperbolic it has to be larger in size than ε₂ in both, and no such range is 0.05 eV wide. Within that stretch it comes nearest at 0.76 eV, where ε is 12 + 40i along a, 6.8 + 38i along b and −14 + 44i along c."]}, "run_times": {"this_property": ["r²SCAN single point with independent-particle optics (6 atoms, 756 k-points, 378-point k-mesh for the optics, 109 bands, k·p interpolation between the k-points): 2.2 min on 4 vCPUs (Intel Xeon)."]}}